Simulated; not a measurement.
{"formula": "Sr2YSnO6", "space_group": "P2_1/c", "property": "plasma frequency and Fermi velocity", "method": {"name": "r²SCAN", "program": "The DFT code and BoltzTraP2 26.3.1", "known_error": "In our tests on 28 metals, its plasma frequencies missed the measured ones by 13% in the median and were mostly too high, most of all in the magnets Fe and FeSn, at 1.7 and 2.6 times the measured."}, "notes": ["BoltzTraP2 interpolated the bands from 4059 irreducible k-points. The sums over the Fermi surface are at 300 K, without spin–orbit coupling. The plasma frequency is Drude's, unscreened. All electrons are taken to have one mean free path λ, which isn't calculated. Correlations that make electrons heavier are left out.", "These are the figures of the magnetic order that is given, and can change much with that order.", "The remaining notes are on the crystal's structure and ground state.", "r²SCAN can give a metal moments that are too large, or that the real one lacks, and can choose the wrong order."], "caution": "The crystal's structure or ground state is in some doubt; see the notes after the results.", "structure": {"cell": {"a": 5.854, "b": 5.96, "c": 10.167, "beta": 125.06}, "sites": [["Sr", "4e", 0.2614, 0.0416, 0.7491], ["Y", "2a", 0, 0, 0], ["Sn", "2d", 0.5, 0, 0.5], ["O", "4e", 0.1735, 0.0295, 0.261], ["O", "4e", 0.2647, 0.7025, 0.044], ["O", "4e", 0.3493, 0.2231, 0.0486]], "relaxed_in": "r²SCAN", "starting_structure": "a calculated one from the Alexandria database"}, "values": {"plasma_frequency_eV": 0.73, "rms_fermi_velocity_1e5_m_per_s": 0.82, "resistivity_times_mean_free_path_1e-16_ohm_m2": 81.7, "lowest_plasma_frequency_eV": 0.58, "highest_plasma_frequency_eV": 0.86, "resistivity_times_mean_free_path_along_best_axis_1e-16_ohm_m2": 65.5, "resistivity_times_mean_free_path_along_worst_axis_1e-16_ohm_m2": 122, "spin_polarisation_of_current_percent": -100}, "ground_state": {"method": "r²SCAN", "program": "dft", "energy_above_hull_meV_per_atom": 89, "magnetic_order": "ferromagnetic"}, "notes_on_the_results": {"notes": ["The plasma frequency is 0.86 eV along b, 0.74 at 27° from [101] and 0.58 at 8° from [10−1], with a root mean square of 0.73.", "The resistivity times λ is 65.5 × 10⁻¹⁶ Ω m² along b, 75.3 at 26° from the normal to the bc plane and 122 at 6° from [10−1], with a harmonic mean of 81.7.", "The mean plasma frequency is 0.00 eV for the majority spin and 0.73 eV for the minority spin, which add in squares. In these sums the two spins have 0.00 and 0.45 states per eV and atom. With one relaxation time, the current's spin polarisation is 100%, in favour of the minority spin.", "The remaining notes are on the crystal's structure and ground state.", "The crystal's carriers and moments are those of holes in its anions' p bands. A functional without exact exchange spreads such holes too far, and so can a hybrid on the same symmetric structure. A real crystal would probably trap them, on single anions or in bonds between two, and not be a magnetic metal."]}, "run_times": {"this_property": ["r²SCAN single point with band energies, 17 runs (20 atoms, 288 k-points, spin-polarised): from 44 s (bands at 580 k-points) to 1.9 min (bands at 475 k-points) on 16 vCPUs, summing to 22 min.", "BoltzTraP2, band interpolation and Boltzmann transport, 4 runs (20 atoms): from 5 s (19 bands, 215 irreducible k-points) to 12 s (20 bands, 1,424 irreducible k-points) on 4 vCPUs (AMD EPYC), summing to 29 s.", "BoltzTraP2, band interpolation and Boltzmann transport (20 atoms, 20 bands, 4,059 irreducible k-points): 47 s on 32 vCPUs (Intel Xeon).", "Together these used 6.3 vCPU-hours."]}}